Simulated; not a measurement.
{"formula": "BaCaVF7", "space_group": "P2_1/c", "property": "Bader charges", "method": {"name": "r²SCAN+U (U = 1 eV on V), with Bader's analysis of the density", "program": "our DFT code", "known_error": "In our tests on over 100 crystals, our DFT code's and VASP's mean charges of an element differed by 0.01 e in the median, and by about 0.3 e at most, in perchlorates, where our DFT code's match a calculation with all the electrons."}, "notes": ["Sites are numbered by element in the order of the structure's list, and are given only where an element's atoms differ by 0.05 e or more.", "A Bader charge is not an oxidation state: in a salt it's usually smaller, and in an alloy it also counts how the atoms share the space.", "Our own script averages the atoms' charges, and gives any maximum of the density on a bond between two like atoms of a non-metal or metalloid to those atoms.", "The remaining notes are on the crystal's structure and ground state.", "In our tests on five chlorides and bromides, the gap in r²SCAN with a U was up to 1.5 eV too narrow. We have tested no fluoride, whose gap may be several eV too narrow.", "r²SCAN+U can choose the wrong magnetic order, or give one to a crystal that really has none."], "caution": "The crystal's structure or ground state is in some doubt; see the notes after the results.", "structure": {"cell": {"a": 5.571, "b": 10.867, "c": 9.439, "beta": 92.04}, "sites": [["Ba", "4e", 0.2296, 0.155, 0.4761], ["Ca", "4e", 0.2175, 0.5731, 0.3643], ["V", "4e", 0.3035, 0.6532, 0.7052], ["F", "4e", 0.0248, 0.7372, 0.7726], ["F", "4e", 0.1046, 0.5206, 0.1458], ["F", "4e", 0.151, -0.0101, 0.1086], ["F", "4e", 0.2218, 0.7355, 0.5278], ["F", "4e", 0.4118, 0.1084, 0.897], ["F", "4e", 0.4031, 0.5568, 0.8632], ["F", "4e", 0.4985, 0.7047, 0.2789]], "relaxed_in": "r²SCAN+U (U = 1 eV on V)", "starting_structure": "a calculated one from the Materials Project"}, "values": {"mean_charges_e": {"Ba": 1.76, "Ca": 1.69, "V": 2.11, "F": -0.79}, "charges_of_unlike_sites_e": {"F1": -0.78, "F2": -0.83, "F3": -0.8, "F4": -0.78, "F5": -0.79, "F6": -0.77, "F7": -0.8}, "mean_basin_volumes_Å3": {"Ba": 24.0, "Ca": 11.6, "V": 7.8, "F": 14.2}}, "ground_state": {"method": "r²SCAN+U", "program": "our DFT code", "energy_above_hull_meV_per_atom": 30, "magnetic_order": "ferromagnetic", "kind_of_order_is_decided_in_this_method": false}, "notes_on_the_results": {"notes": ["The remaining notes are on the crystal's structure and ground state.", "The crystal's relaxation moved far from the starting structure.", "The magnetic order is undecided, since the lowest states are too close to rank with confidence."]}, "run_times": {"this_property": ["Our DFT code, r²SCAN+U single point with Bader charges (40 atoms, 72 k-points, spin-polarised): 2.4 min on 16 vCPUs (AMD EPYC)."]}}